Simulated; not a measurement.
{"step": "CH2NCH* → CH2N* + CH*", "face": "tetragonal MoSi₂(112)", "about": "Part of a network of reactions for the thermal atomic layer deposition of MoSi2 on itself. The slab was cut from the crystal at rev-vdW-DF2's lattice (a = 3.215, c = 7.867 Å), and is 8.3 Å thick, with its lowest 57% of atoms held and Si outermost. In rev-vdW-DF2 it had the lowest surface energy of 19 endings of 9 low-index faces that aren't polar, each in its smallest cell, at chemical potentials midway between those of the film's equilibria with its two neighbouring solids. In rev-vdW-DF2's tests of this slab with Cl, CO and an adatom, a finer k-mesh than the energies' moved an energy of adsorption by up to 0.02 eV (1.8%), a wider cell (where the site was the same) by 0.03 eV (2.3%), and more held layers by 0.09 eV (7.4%), where the percentages are of those energies' mean size. Its outer atoms shift off their symmetric places, in patterns that lie within 0.02 eV a cell of one another. The film is taken to be this form of the crystal, though it may grow in another, or be amorphous.", "method": "Plane-wave PAW DFT in our DFT code. rev-vdW-DF2 made the structures and vibrations, from starts that learned potentials proposed, and r²SCAN+rVV10, optB88-vdW and RPBE are single points on those structures. optB88-vdW is close kin to rev-vdW-DF2, so their agreement shows little, and RPBE has no dispersion, so it binds large fragments too weakly. A star marks what is adsorbed. Each fragment is alone in its cell on a clean face, where a film that grows is crowded and rough. Energies are electronic, with no zero-point energy unless they say so. The slab is Mo24Si60, with its lowest 48 atoms held, in a cell of 1.24 nm² by 25 Å, with a dipole correction. Its k-mesh is 2×2 shifted for structures and 3×3 for energies, which are extrapolated from a Gaussian smearing of 0.2 eV. Each energy had a search for lower electronic states. rev-vdW-DF2's also tested for a magnet, and the other methods have spin only where it found one. Wavenumbers are with the slab held still, so by the reduced mass the stretch of a bond to one of its atoms is too low, by up to about half where that atom is much the lighter. Reactants and products are each at their lowest found, and apart, from runs that aren't among those timed here. Atoms count as bonded within 1.22 times the sum of their covalent radii plus 0.1 Å, and hollows of different stacking aren't told apart.", "search": "The learned potential PET-MAD began 18 scans and 40 guesses with the bonds half made, and refined the lowest, which it also tried at 24 other places. Another learned potential climbed from 32 copies of the lowest tops. DFT tried 4 of the lowest paths, and a lower one may exist. Moves between sites and conformers are taken to be faster than the step. One calculator jumped between all these structures, which is the likely cause of any warning on its trajectory's energy.", "known_errors": ["Against 15 barriers of small molecules on Ru, Rh, Ir and NiAl, derived from measurements (three are those of functionals that match molecular beams, one of them RPBE), the mean absolute error was 0.41 eV (46% of the mean size) in rev-vdW-DF2, 0.50 (55%) in r²SCAN+rVV10, 0.35 (39%) in optB88-vdW and 0.16 (18%) in RPBE. On average rev-vdW-DF2 put the 7 from the gas 0.56 eV (77%) too low, the 5 splittings on the surface 0.29 eV (31%) too low and the 3 recombinations 0.28 eV (22%) too high. In rev-vdW-DF2, 29 differences between them of over 0.2 eV (0.87 on average) were 58% off, and 86% had the right sign. So rev-vdW-DF2 missed our pass mark (0.2 eV and 25%, with differences under 50% off and 85% right in sign). RPBE met it. Trends between faces are barely tested. No measured case had a halogen, a precursor or a large ligand, or was on Mo or a silicide.", "A random 162 steps were searched again on PET-MAD alone, about three times as hard and from another seed. In rev-vdW-DF2 its top was over 0.1 eV lower (about 14% of a typical barrier) in 24, and that much higher in 11. Only 10 of the lower ones were converged saddles that lead to the products, and those were at most 0.5 eV lower.", "As a test of the program alone, VASP made r²SCAN+rVV10 single points on the same structures for 1099 steps of smaller fragments without spin. Its barriers differed from our DFT code's by a mean 0.004 eV (0.6% of their mean size), and by at most 0.03."], "outcome": "The top is a saddle that was converged on DFT's forces, with a negative curvature along its mode. DFT relaxations from its two sides gave the structures before and after it. Those could stop at 0.05 eV/Å, so either may be a shelf and no true minimum.", "top_above_the_reactants_eV": {"rev-vdW-DF2": 1.46, "r²SCAN+rVV10": 1.47, "optB88-vdW": 1.35, "RPBE": 1.51, "range": "0.16 eV, 11% of their mean size (0.12 eV without RPBE)"}, "reaction_energy_eV": {"rev-vdW-DF2": -0.59, "r²SCAN+rVV10": -0.66, "optB88-vdW": -0.64, "RPBE": -0.46, "range": "0.20 eV, 34% of their mean size (0.07 eV without RPBE)", "signs": "agree"}, "rates": {"about": "By transition-state theory, at kT/h over the highest in free energy of the top and the two sides, with no tunnelling, diffusion or count of equivalent paths. Where two fragments meet, a constant is per site, and is to be multiplied by both coverages. The adsorbate's atoms vibrate harmonically on a rigid slab, with imaginary modes and those under 50 cm⁻¹ raised to that, which understates the entropy of what is loosely bound.", "°C": [200, 300, 400], "forward": {"rev-vdW-DF2_zero_point_change_to_the_top_eV": -0.09, "rev-vdW-DF2_prefactor_over_the_top_at_300_°C_per_s": "8.9e+12", "log10_rate_constant_per_s": {"rev-vdW-DF2": [-1.7, 0.9, 2.8], "r²SCAN+rVV10": [-1.8, 0.8, 2.7], "optB88-vdW": [-0.5, 1.9, 3.6], "RPBE": [-2.2, 0.5, 2.4], "range": [1.7, 1.4, 1.2], "range_without_RPBE": [1.3, 1.1, 0.9]}}, "backward": {"rev-vdW-DF2_zero_point_change_to_the_top_eV": -0.05, "rev-vdW-DF2_prefactor_over_the_top_at_300_°C_per_s": "1.3e+13", "log10_rate_constant_per_s": {"rev-vdW-DF2": [-8.3, -4.5, -1.8], "r²SCAN+rVV10": [-9.2, -5.2, -2.5], "optB88-vdW": [-7.6, -4.0, -1.4], "RPBE": [-7.5, -3.8, -1.3], "range": [1.7, 1.4, 1.2], "range_without_RPBE": [1.6, 1.2, 1.1]}}}, "in_rev-vdW-DF2": {"apart": {"CH2NCH*": "C to 1 Si (×2); N to 1 Si", "CH2N*": "C to 1 Si; N to 2 Si", "CH*": "C to 1 Mo and 2 Si"}, "along_the_path": {"before": {"eV_against_the_top_on_the_structures_mesh": -1.24, "parting_C1–N3_Å": 1.44, "bonded": "C to 2 Si; N to 1 Si; C to 1 Si"}, "top": {"eV_against_the_top_on_the_structures_mesh": 0.0, "parting_C1–N3_Å": 2.22, "bonded": "C to 2 Si; N to 1 Si; C to 1 Si"}, "after": {"eV_against_the_top_on_the_structures_mesh": -0.58, "parting_C1–N3_Å": 3.19, "bonded": "C to 1 Mo and 2 Si; N to 1 Si; C to 1 Si"}}, "at_the_top": {"bonds_to_the_slab_Å": {"C1–Si(s)": [1.84, 1.85], "N3–Si(s)": [1.71], "C4–Si(s)": [1.99]}, "own_bonds_Å": {"C1–H2": 1.1, "N3–C4": 1.44, "C4–H5": 1.1, "C4–H6": 1.1}, "bader_charge_e": -2.86, "bader_charges_e": {"C1": -1.43, "H2": 0.09, "N3": -1.36, "C4": -0.2, "H5": 0.03, "H6": 0.02}, "work_function_eV": {"clean": 4.58, "with_it": 4.55}, "largest_move_of_a_slab_atom_Å": 1.53, "wavenumbers_cm-1": "397i 150 248 269 471 498 559 666 693 749 881 982 1093 1135 1379 2896 2948 3049", "structure_Å": "C1 0.00 0.00 0.82; H2 -0.37 -0.38 1.78; N3 0.26 2.07 1.57; C4 -1.04 2.59 1.91; H5 -0.98 3.53 2.49; H6 -1.63 1.86 2.48; Si(s) -1.23 0.34 -0.50; Si(s) 1.61 -0.50 0.05; Si(s) 1.23 2.74 0.33; Si(s) -1.94 3.05 0.19"}}, "doubts": ["Some of these results are doubtful; see the notes after them."], "notes_on_the_results": {"doubts": ["CH* moves distant atoms of the slab by up to 0.46 Å, so its energy may include a change of the face itself.", "The top moves an atom of the slab by 1.53 Å, so it doesn't simply lie on the face as that was cut."]}, "run_times": ["a search for a fragment's poses with the learned potential PET-MAD (90 atoms): 579 s on 16 vCPUs (AMD EPYC).", "a search for a step's saddles with the learned potential PET-MAD (90 atoms): 1,191 s on 16 vCPUs (AMD EPYC).", "rev-vdW-DF2 search for a saddle and its ends in our DFT code, with the learned potential PET-MAD choosing the steps, 2 runs (90 atoms): 426 to 841 s each on 16 vCPUs (AMD EPYC).", "rev-vdW-DF2 relaxation of a slab in our DFT code (84 atoms): 23 s on 16 vCPUs (AMD EPYC).", "rev-vdW-DF2 single point on a slab in our DFT code, with a search for lower electronic states, 3 runs (84 to 90 atoms): 16 to 299 s each on 16 vCPUs (AMD EPYC).", "r²SCAN+rVV10 single point on a slab in our DFT code, with a search for lower electronic states, 2 runs (84 to 90 atoms): 92 to 142 s each on 16 vCPUs (AMD EPYC).", "optB88-vdW single point on a slab in our DFT code, with a search for lower electronic states, 2 runs (84 to 90 atoms): 29 to 52 s each on 16 vCPUs (AMD EPYC).", "RPBE single point on a slab in our DFT code, with a search for lower electronic states, 2 runs (84 to 90 atoms): 41 to 48 s each on 16 vCPUs (AMD EPYC).", "searches for saddles and their ends with a learned potential, and not DFT (90 atoms): 24 s on one shared H100.", "rev-vdW-DF2 force constants of an adsorbate by finite differences in our DFT code (90 atoms): 743 s on 16 vCPUs (AMD EPYC)."]}